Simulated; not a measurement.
{"formula": "BiOI", "space_group": "P4/nmm", "property": "relaxed structure and formation energy", "method": {"name": "r²SCAN+rVV10", "program": "dft", "known_error": "On layered crystals in our tests, it missed measured formation enthalpies by 0.08 eV per atom and volumes by 1.9% on average. Its competing phases and elements may have used one too. Put on one zero, their energies agreed within 0.13 meV per atom in nine of ten, but about one magnetic run in fifty ended in another state."}, "notes": ["A learned potential took the relaxation's first steps, and DFT finished it. No distortion of lower symmetry was looked for, except any that an order of spins or orbitals brings, so the crystal may be unstable against one.", "The values with spin–orbit coupling rest on a further run, with no atom moved. All the others leave it out. In our tests on four compounds of Pb, formation energies lay 0.12 eV per atom below measured enthalpies on average without the coupling, and 0.03 below with it.", "The hull is built from a list of measured and predicted phases of these elements, in the same method. Most of those were relaxed by a learned potential and then loosely by DFT, which in a few left the potential's cell as it was.", "Without spin–orbit coupling, which lowers free atoms of Tl, Pb, Bi and Po, the cohesive energy is too high.", "The formation energy is relative to rhombohedral Bi, O₂ molecules and solid I₂.", "Our list of phases has no other structure of this formula, so none was compared.", "The gap in r²SCAN+rVV10 is typically 20 to 30% too narrow, by our tests.", "With spin–orbit coupling a gap in r²SCAN+rVV10 is usually too narrow, so it needn't be nearer the real one than the gap without."], "values": {"formation_energy_eV_per_atom": -1.098, "energy_above_hull_meV_per_atom": 0, "cohesive_energy_eV_per_atom": 3.38, "band_gap_eV": 1.9, "gap_is_direct": false, "least_direct_gap_eV": 2.18, "density_g_per_cm3": 7.94, "volume_Å3_per_atom": 24.52, "magnetic_order": "none", "formation_energy_with_spin_orbit_eV_per_atom": -0.942, "band_gap_with_spin_orbit_eV": 1.48, "least_direct_gap_with_spin_orbit_eV": 1.55, "dimensions_of_bonding": 2, "is_polar": false, "nearest_neighbours_Å": {"Bi–O": 2.34, "Bi–I": 3.37}, "neighbours": {"Bi": "4 O at 2.34 Å and 4 I at 3.37 Å [BiO₄I₄ square antiprism]", "O": "4 Bi at 2.34 Å", "I": "4 Bi at 3.37 Å"}, "shortest_distances_of_other_pairs_Å": {"Bi–Bi": 3.73}, "lowest_mixture_of_other_formulas": [{"formula": "Bi4O5I2", "space_group": "P2_1", "share_of_atoms": 0.733, "formation_energy_eV_per_atom": -1.25, "structure_is_from": "the Materials Project"}, {"formula": "BiI3", "space_group": "R-3", "share_of_atoms": 0.267, "formation_energy_eV_per_atom": -0.513, "structure_is_from": "the Materials Project"}], "energy_above_that_mixture_meV_per_atom": -45}, "measured": ["Measured at 295 K: a = 3.994 Å and c = 9.155 Å (Kandanapitiye et al., Inorganic Chemistry, 2014; COD 4341500). The relaxed volume is 0.7% larger. In the measured cell, the relaxed fractional coordinates put every atom within 0.03 Å of its measured place.", "The measured band gap is 1.89 eV, at an unstated temperature, taken here to be of the form with space group P4/nmm (quoted by Shi et al., Physical Review B, 2016).", "The measured Debye temperature is 146 K, from heat capacity below 4.5 K, on a single crystal (Bunda et al., Acta Physica Polonica A, 2010).", "A measured gap includes the effects of vibrations and of spin–orbit coupling, which usually narrow it, and an optical one is lower again by the exciton's binding. Where the gap is indirect, a value that isn't said to be direct or indirect may be the lowest direct gap.", "Measured: band gap 1.71 eV (powder, optical absorption edge).", "Measured: band gap 1.9 eV (tetragonal, powder, UV-vis diffuse reflectance).", "Measured: band gap 1.76 eV.", "Measured: density 7.92 g/cm³ (tetragonal, 298 K).", "Measured: density 7.922 g/cm³.", "Measured: density 7.922 g/cm³ (tetragonal, 298 K).", "Measured: smallest direct gap 1.94 eV (298 K, optical absorption).", "Measured: volume 24.16 Å³/atom (diffraction).", "Measured: volume 24.34 Å³/atom (295 K, diffraction)."], "structure": {"origin_choice": 2, "cell": {"a": 3.99, "c": 9.239}, "sites": [["Bi", "2c", 0.25, 0.25, 0.1319], ["O", "2a", 0.75, 0.25, 0], ["I", "2c", 0.25, 0.25, 0.6689]], "relaxed_in": "r²SCAN+rVV10", "before_relaxation": {"source": "a measured one from the Crystallography Open Database", "space_group": "P4/nmm", "origin_choice": 2, "cell": {"a": 3.994, "c": 9.155}, "sites": [["Bi", "2c", 0.25, 0.25, 0.1336], ["O", "2a", 0.75, 0.25, 0], ["I", "2c", 0.25, 0.25, 0.6659]]}}, "notes_on_the_results": {"notes": ["Through its 4 O and 4 I, Bi shares faces with 4 Bi, edges with 4 Bi, and corners with 4 Bi.", "The strongest bonds, judged by their lengths, form layers, and the shortest contact between those is I–I at 4.21 Å.", "No moments survive from a start with parallel spins.", "The band gap is indirect, from a point near k = (0.42, 0, 0.5) to Z. The least direct gap lies at Z. Here k is in the reciprocal axes of the conventional cell."]}, "run_times": {"relaxation_and_ground_state": ["r²SCAN+rVV10 single point, 2 runs (6 atoms): 5 s (75 k-points) and 7 s (64 k-points, spin-polarised) on 4 vCPUs (AMD EPYC).", "r²SCAN+rVV10 relaxation, 2 runs (6 atoms): 11 s (64 k-points, 7 steps) and 12 s (256 k-points, 4 steps) on 4 vCPUs (AMD EPYC).", "r²SCAN+rVV10 single point with band energies, 3 runs (6 atoms, 64 k-points): from 8 s (bands at 31 k-points) to 9 s (bands at 63 k-points) on 4 vCPUs (AMD EPYC), summing to 25 s.", "r²SCAN+rVV10+SOC single point with band energies (6 atoms, 75 k-points, bands at 13 k-points): 12 s on 4 vCPUs (AMD EPYC).", "r²SCAN+rVV10+SOC single point with band energies (6 atoms, 75 k-points, with a search for the band edges over many further k-points): 6 s on 16 vCPUs (Intel Xeon).", "Together these used 6.4 vCPU-minutes."]}}